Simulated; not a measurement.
{"formula": "FeRh6Ir", "space_group": "P4/mmm", "property": "orbital make-up of the electronic states", "method": {"name": "r²SCAN, with Löwdin's projections of the states", "program": "our DFT code", "known_error": "In our tests on 61 crystals, our DFT code and VASP agreed within 0.05 eV on a centre and 1 point on a share nine times in ten, but another choice of orbitals often changes a share by 10 to 60% of itself, and typically moves a centre by 0.1 eV, or by 0.3 for an early metal's d and 0.7 for a metal's p."}, "notes": ["Our DFT code projects the states on free atoms' orbitals, made orthogonal by Löwdin's method, and our own script averages over energy, so counts and shares are approximate.", "A shell's centre is the mean energy of the middle 80% of its filled states, over all its element's atoms, and its marks are the means around their 10% and 90% points. Its count includes its share of the bonds, so a formally empty shell has one too.", "Energies are from the Fermi level, and states are counted down to −12 eV. A shell may have gaps between its marks, so its centre is a mean and needn't be a level. Weight in a distant band can pull a mark far out, and the centre too.", "Densities of states are of both spins, and are converged to about 5%, except beside narrow peaks and in dips. Those at the Fermi level are averaged over about 0.1 eV, so beside a steep edge they take in its tail.", "The rest of the states lies in shells that aren't named, such as most elements' outer s, or in no orbital, as between the atoms. Most metals' empty p shells aren't projected on, so their neighbours' counts and shares take in part of that weight.", "These states are calculated without spin–orbit coupling, which would split Ir 5d.", "The remaining notes are on the crystal's structure and ground state.", "r²SCAN puts the magnetic metals Cr, Fe and Co too low in energy beside many of their compounds, so one that has been made can seem unstable, most of all where that element is among its competing phases.", "A non-collinear magnetic order, of which none was calculated, may be lower.", "r²SCAN can give a metal moments that are too large, or that the real one lacks, and can choose the wrong order."], "structure": {"cell": {"a": 5.36, "c": 3.8}, "sites": [["Fe", "1a", 0, 0, 0], ["Rh", "2f", 0, 0.5, 0], ["Rh", "4k", 0.2497, 0.2497, 0.5], ["Ir", "1c", 0.5, 0.5, 0]], "relaxed_in": "r²SCAN", "starting_structure": "a calculated one from the Alexandria database"}, "values": {"filled_shells": {"Fe 3d": {"electrons_per_atom": 6.4, "centre_eV": -3.67, "lower_mark_eV": -5.5, "upper_mark_eV": -1.0}, "Rh 4d": {"electrons_per_atom": 8.2, "centre_eV": -3.11, "lower_mark_eV": -5.7, "upper_mark_eV": -0.8}, "Ir 5d": {"electrons_per_atom": 7.8, "centre_eV": -3.74, "lower_mark_eV": -6.0, "upper_mark_eV": -0.8}}, "states_at_the_fermi_level_per_eV_per_atom": 0.82, "mean_states_per_eV_per_atom_in_ranges_from_the_fermi_level": {"−1.5 to 0 eV": 1.21, "−0.3 to 0 eV": 0.97, "0 to 0.3 eV": 1.01, "0 to 1.5 eV": 1.13}, "shares_at_the_fermi_level_percent": {"Rh 4d": 72, "Ir 5d": 16, "Fe 3d": 6, "the rest": 7}, "states_at_the_fermi_level_per_eV_per_atom_of_its_element": {"Fe 3d": 0.4, "Rh 4d": 0.78, "Ir 5d": 1.02}}, "ground_state": {"method": "r²SCAN", "program": "our DFT code", "energy_above_hull_meV_per_atom": 23, "magnetic_order": "antiferromagnetic"}, "notes_on_the_results": {"notes": ["Within 1.5 eV of the Fermi level the density of states, per eV and atom and averaged over about 0.1 eV, is highest (1.53) at −1.30 eV. Within 1.5 eV of the Fermi level it is lowest (0.46) at the upper end of that range.", "The remaining notes are on the crystal's structure and ground state.", "The crystal lies 23 meV per atom above another structure of this formula, one built by analogy with a form of ScRh₆Ir, in space group Fm-3m."]}, "run_times": {"this_property": ["Our DFT code, r²SCAN single point with density of states (16 atoms, 7×7×7 k-mesh, 12×12×12 k-mesh for the density of states, spin-polarised): 41 s on 16 vCPUs (AMD EPYC)."]}}